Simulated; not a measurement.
{"formula": "Yb2Pd6In13", "space_group": "C2/m", "property": "optical response and colour of a metal", "method": {"name": "r²SCAN", "program": "dft", "known_error": "In our tests on 21 metals, its reflectance near 633 nm missed the measured one by 4 percentage points in the median, but by 19 to 28 in copper, TiN and AuAl₂, and in an earlier test by 38 in VN."}, "notes": ["The spectrum is that of independent particles, without local fields or spin–orbit coupling. The free electrons' damping isn't calculated, but taken as 0.1 eV. The transitions between bands are smeared by 0.1 eV, and their lifetimes, which would smooth peaks and dips, are left out.", "A reflectance is a flat surface's at normal incidence, and the colour is that of its mirror reflection in daylight. They and ε are means over polarisations. The film is free-standing and has that mean ε, and the sunlight is AM1.5G. The sphere is far smaller than the wavelength, and a value for a range is a mean over photon energy.", "Correlation, which makes the electrons of a narrow f band heavier, is left out, so the real plasma energies are probably lower. r²SCAN misplaces the f levels of Yb, so the transitions from or to them are unreliable.", "The lowest plasmon is taken as the first energy at which ε₁ rises through zero with an ε₂ under 2, or under 5 if that zero is sharp. The strongest peak of energy loss can lie far higher. Over 8 eV ε₁ often grazes zero, so the plasmon can be many eV wide, and another zero could have counted. Its energy hasn't been tested against measurement.", "The remaining notes are on the crystal's structure and ground state.", "r²SCAN binds trivalent Yb too weakly, by about 0.6 eV for each Yb atom beyond its usual error, and divalent YbCl₂ by 0.4, in our tests against measurement. It also puts Yb's filled 4f levels too high, which narrows the gap of a compound of divalent Yb or closes it."], "caution": "The crystal's structure or ground state is in some doubt; see the notes after the results.", "values": {"unscreened_plasma_energy_of_free_electrons_eV": 3.93, "least_unscreened_plasma_energy_over_polarisations_eV": 2.51, "polarisation_of_plasmon_and_onset": "in the direction in which the crystal conducts best", "lowest_plasmon_eV": 12.1, "interband_onset_eV": null, "reflectance_percent": {"450 nm": 64, "550 nm": 66, "633 nm": 66, "650 nm": 67}, "permittivity_at_633_nm": {"ε1": -11, "ε2": 24}, "interband_ε2": {"0.5 eV": 101, "0.75 eV": 61, "1 eV": 50, "1.25 eV": 40, "1.5 eV": 33, "2 eV": 23, "3 eV": 10, "5 eV": 5.9}, "plasmonic_quality_−ε1/ε2_at_633_nm": 0.46, "colour_CIELAB": {"L*": 85, "a*": 0, "b*": 1, "C*": 1}, "sunlight_absorbed_by_an_opaque_piece_percent": 32, "daylight_through_a_10_nm_film_percent": 20, "width_of_hyperbolic_range_eV": 0.0, "absorption_of_a_small_sphere_in_water_um2_per_um3": {"400 to 700 nm": 15, "700 to 1350 nm": 3.7}, "mean_interband_ε2_from_800_to_2500_nm": 52}, "structure": {"cell": {"a": 16.915, "b": 4.387, "c": 13.451, "beta": 118.73}, "sites": [["Yb", "4i", 0.1773, 0, 0.2715], ["Pd", "4i", 0.1156, 0, 0.9176], ["Pd", "4i", 0.181, 0, 0.7361], ["Pd", "4i", 0.3869, 0, 0.5953], ["In", "2a", 0, 0, 0], ["In", "4i", 0.0012, 0, 0.6722], ["In", "4i", 0.2021, 0, 0.54], ["In", "4i", 0.2987, 0, 0.1235], ["In", "4i", 0.3473, 0, 0.9238], ["In", "4i", 0.4069, 0, 0.4016], ["In", "4i", 0.4882, 0, 0.8274]], "relaxed_in": "r²SCAN", "starting_structure": "a measured one from the Crystallography Open Database"}, "ground_state": {"method": "r²SCAN", "program": "dft", "energy_above_hull_meV_per_atom": 10, "magnetic_order": "none"}, "notes_on_the_results": {"notes": ["The free electrons' plasma energy is 3.93 eV (5.3 along b, 3.5 at 3° from a and 2.5 nearly perpendicular to the ab plane). The plasmon is given for light polarised in the direction in which the crystal conducts best. With the transitions between bands, the lowest plasmon lies at 12.10 eV, where that polarisation's ε₁ rises through zero and ε₂, with the free electrons' part, is 0.77.", "For light polarised in the direction in which the crystal conducts best, the ε₂ of the transitions between bands is already over 1 at 0.3 eV, the lowest energy that is looked at, so no onset is given. A clear window, in which it stays under 1 just above the plasmon, is looked for only where the plasmon lies under 5 eV.", "At 633 nm, depending on the polarisation, the reflectance runs from 64 to 70%, a contrast of 6 points.", "The absorption of a small sphere of it in water has no strong, clear peak between 0.5 and 5 eV, but rises to 90 μm² per μm³ by 5 eV. The sphere's plasmon needs ε₁ near −3.5 and a small ε₂.", "The remaining notes are on the crystal's structure and ground state.", "Spin–orbit coupling takes the ground state's density of states at the Fermi level from 0.34 to 0.58 per eV per atom. So large a change may come from a sharp peak, and is then unreliable."]}, "run_times": {"this_property": ["r²SCAN single point with independent-particle optics (21 atoms, 144 k-points, 330 bands, k·p interpolation between the k-points): 3.1 min on 16 vCPUs (AMD EPYC)."]}}